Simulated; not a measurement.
{"formula": "CrB2", "space_group": "P6/mmm", "property": "surface energy and work function", "of": {"face": "(0 0 0 1)", "terminations": ["Cr, with 2 B at 1.54 Å beneath it as cut", "2 B, with Cr at 1.54 Å beneath it as cut"]}, "method": {"name": "r²SCAN on a slab", "program": "dft", "known_error": "In our r²SCAN tests on four faces of Fe and Ni, work functions were 0.25 to 1.0 eV too low, and Fe's mean surface energy matched measurement; other magnets' are untested."}, "notes": ["The slab was started in the crystal's magnetic order, and no other was tried at the face.", "The surface stress is rough: in our test on one face of a metal, it went from 0.8 to 1.9 N/m with the mesh and the thickness.", "The moments are sizes, for each element's outermost atoms, however deep those lie. Each is within a sphere whose radius is about 0.4 of its atom's shortest bond, so a change in that bond at the face changes the value by that alone.", "The cut breaks 78.8 Cr–B (2.30 to 2.31 Å) bonds per nm², for the two new faces together.", "The slab's two sides differ, so its energy and stress are their means, and any pair of numbers is in the order of the terminations.", "The slab is bare and stoichiometric. A learned potential (PET-OMat) chose its cut and starting positions, from which r²SCAN relaxed it, with its middle held. A reconstruction may have been missed, and no other thickness was tried.", "The remaining notes are on the crystal's structure and ground state.", "A non-collinear magnetic order, of which none was calculated, may be lower.", "r²SCAN can give a metal moments that are too large, or that the real one lacks, and can choose the wrong order."], "caution": "The crystal's structure or ground state is in some doubt; see the notes after the results.", "values": {"mean_surface_energy_J_per_m2": 2.87, "work_function_eV": [4.96, 6.47], "mean_tensile_surface_stress_averaged_over_directions_N_per_m": 1.2, "outer_atoms_move_out_from_slab_middle_A": [{"Cr": -0.05}, {"B": -0.04}], "moment_within_spheres_of_topmost_atoms_μB": [{"Cr": 2.86}, {"Cr": 1.73}], "their_moment_within_spheres_in_the_crystal_μB": [{"Cr": 1.91}, {"Cr": 1.91}]}, "measured": ["Measured on CrB2 (P6/mmm): work function 3.36 eV.", "Measured on CrB2 (P6/mmm): work function 3.2 eV (298 K)."], "structure": {"cell": {"a": 2.964, "c": 3.082}, "sites": [["Cr", "1a", 0, 0, 0], ["B", "2d", "1/3", "2/3", 0.5]], "relaxed_in": "r²SCAN", "starting_structure": "a measured one from the Crystallography Open Database", "slab": {"atoms": 24, "thickness_A": 12.3, "surface_cell": {"a": 2.98, "b": 5.11, "gamma": 90.0}}}, "ground_state": {"method": "r²SCAN", "program": "dft", "energy_above_hull_meV_per_atom": 0, "magnetic_order": "antiferromagnetic"}, "notes_on_the_results": {"notes": ["Another cut of this face gives 2.76 J/m².", "The remaining notes are on the crystal's structure and ground state.", "In its magnetic order, a distortion strains the crystal by up to 0.5%, which is averaged out in the structure that is given."]}, "run_times": {"this_property": ["The learned potential PET-OMat, first guess at the structure, which DFT may not use (6 atoms): 9 s on 4 vCPUs (Intel Xeon).", "The learned potential PET-OMat, screening and relaxations of candidate slabs, 3 runs (at most 96 atoms): from 29 s (1 face) to 2.0 min (12 faces) on 16 vCPUs, summing to 3.0 min.", "r²SCAN relaxation in a fixed cell, 4 runs (spin-polarised, cell with vacuum): from 3.0 min (24 atoms, 104 k-points, 5 steps) to 6.3 min (36 atoms, 78 k-points, 6 steps) on 16 vCPUs, summing to 18 min.", "r²SCAN single point, 7 runs (spin-polarised): from 14 s (6 atoms, 4,598 k-points) to 2.4 min (36 atoms, 130 k-points, cell with vacuum) on 16 vCPUs (AMD EPYC), summing to 9.3 min.", "Together these used 8.1 vCPU-hours.", "These runs were for 4 cuts of its faces together."]}}